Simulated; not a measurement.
{"formula": "BaEr2CuO5", "space_group": "Pnma", "property": "relaxed structure and ground state", "method": {"name": "revPBE+D3", "program": "our DFT code", "in_general": "The crystal is relaxed with density functional theory in our DFT code, a plane-wave PAW code, using revPBE+D3, with spin. That is revPBE, a GGA functional, with the D3(BJ) correction for dispersion forces. DFT starts from a learned potential's guess (PET-MAD or PET-OMat) where that lies near the starting structure, and from the starting structure too where the guess goes far. A few collinear magnetic orders are tried wherever a moment survives, and the relaxation keeps the starting symmetry unless such an order lowers it. All this is at 0 K, for perfectly ordered crystals, without zero-point energy, spin–orbit coupling or a Hubbard U.", "caveats": ["Holding 4f in the core can leave false steps in formation energy against La and Lu, which keep it in the valence. We haven't measured them in revPBE+D3. A frozen 4f shell overstates the lanthanides' contraction. In our r²SCAN tests against measured cells, insulators' volumes were typically 2% too large with Pr or Nd and 1 to 2% too small with Dy to Tm, against 0.5% too large with Y, La or Lu.", "Our PAW files hold the 4f electrons of Er in the core, as those of a trivalent ion, so its 4f moments and levels are left out unless a method treats that shell by name."]}, "notes": ["Er is calculated as trivalent, with its 4f electrons held in the core, so their moment and levels are left out. Its PAW file is pslibrary's, regenerated by Quantum ESPRESSO 7.5's atomic code with an added f projector that was set by agreement with VASP.", "Holding 4f in the core can leave false steps in formation energy against La and Lu, which keep it in the valence. We haven't measured them in revPBE+D3. A frozen 4f shell overstates the lanthanides' contraction. In our r²SCAN tests against measured cells, insulators' volumes were typically 2% too large with Pr or Nd and 1 to 2% too small with Dy to Tm, against 0.5% too large with Y, La or Lu."], "structure": {"cell": {"a": 12.079, "b": 5.628, "c": 7.093}, "sites": [["Ba", "4c", 0.0949, 0.25, 0.0707], ["Er", "4c", 0.2123, 0.25, 0.6157], ["Er", "4c", 0.4259, 0.25, 0.8977], ["Cu", "4c", 0.3389, 0.25, 0.2832], ["O", "4c", 0.4001, 0.25, 0.5836], ["O", "8d", 0.0669, -0.0046, 0.6632], ["O", "8d", 0.2269, 0.0024, 0.358]], "relaxed_in": "revPBE+D3", "starting_structure": "a measured one from the Crystallography Open Database", "before_relaxation": {"space_group": "Pnma", "cell": {"a": 12.12, "b": 5.613, "c": 7.093}, "sites": [["Ba", "4c", 0.096, 0.25, 0.0719], ["Er", "4c", 0.2113, 0.25, 0.6164], ["Er", "4c", 0.427, 0.25, 0.8973], ["Cu", "4c", 0.3408, 0.25, 0.284], ["O", "4c", 0.4084, 0.25, 0.5609], ["O", "8d", 0.0834, 0.0063, 0.6685], ["O", "8d", 0.2197, 0.0004, 0.3371]]}}, "values": {"volume_Å3_per_atom": 13.39, "density_g_per_cm3": 8.48, "formation_energy_eV_per_atom": -2.718, "band_gap_eV": 0.88, "least_direct_gap_eV": 0.88, "magnetic_order_without_4f_moments": "antiferromagnetic", "net_spin_moment_without_4f_moments_μB_per_formula_unit": 0.0, "largest_atomic_spin_moment_without_4f_moments_μB": 0.55}, "measured": ["Measured at an unlisted temperature: a = 12.120 Å, b = 5.613 Å and c = 7.093 Å (Kan et al., Journal of the European Ceramic Society 21, 2593, 2001; COD 1526526). The relaxed volume is 0.1% smaller. In the measured cell, the relaxed fractional coordinates put every atom within 0.22 Å of its measured place. One Ba atom's 5 nearest O in the measured crystal lie at a mean of 2.73 Å, and in the relaxed one the same atoms lie at a mean of 2.82 Å. Either the calculation or the measurement may be at fault, since published coordinates are often much less sure than the cell."], "notes_on_the_results": {"notes": ["Relaxed BaEr₂CuO₅: space group Pnma, 36 atoms in the primitive cell, 13.39 Å³ per atom, 8.48 g/cm³", "Neighbours: Ba has 11 O at 2.60 to 3.24 Å. Er1 has 7 O at 2.28 to 2.35 Å. Er2 has 7 O at 2.25 to 2.35 Å and 1 Cu at 2.93 Å. Cu has 5 O (2 at 1.98, 2 at 2.01 and 1 at 2.26 Å) and 2 Er at 2.81 and 2.93 Å [CuO₅ square pyramid]. O1 has 2 Er at 2.25 and 2.28 Å, 1 Cu at 2.26 Å and 3 Ba (1 at 2.60 and 2 at 2.82 Å). O2 and O3 have 1 Cu at 1.98 to 2.01 Å, 3 Er at 2.27 to 2.35 Å and 2 Ba at 2.94 to 3.24 Å. The shortest Ba–Cu distance is 3.26 Å, Er–Er 3.27 Å, Ba–Er 3.53 Å and Ba–Ba 3.77 Å.", "DFT ends in this structure both from the starting structure and from a learned potential's guess.", "Formation energy: −2.718 eV per atom, from bcc Ba (space group Im-3m), hcp Er (space group P6_3/mmc), fcc Cu (space group Fm-3m) and O₂ molecules.", "Magnetism: antiferromagnetic, with no net moment. Spins are opposed in half of the Cu–Cu pairs at 5.01 Å and in all at 5.63 Å. The spins form alternating (011) layers, 4.4 Å apart. The moments within atomic spheres, whose radii are about 0.4 of each atom's shortest bond and so grow with it, are Cu ±0.55, O2 ±0.09, O3 ±0.09 μB. Er's 4f moment is left out, since its 4f electrons are held in the core.", "This is the lowest state found from 14 collinear starts. On the structure relaxed from parallel spins, rougher runs with fewer k-points give the states these energies in meV per Cu, by the share of Cu–Cu pairs that are opposed: this order (half at 5.01 Å, half at 5.70 Å, none at 6.06 Å and all at 7.09 Å), −19.5; half at 5.01 Å, half at 5.70 Å, none at 6.06 Å and none at 7.09 Å, −19.5; none at 5.01 Å, all at 5.70 Å, all at 6.06 Å and none at 7.09 Å, −15.6; half at 5.01 Å, half at 5.70 Å, half at 6.06 Å and all at 7.09 Å, −13.7; all at 5.01 Å, none at 5.70 Å, all at 6.06 Å and none at 7.09 Å, −12.9; parallel, 0. With the full k-points, and relaxed only where that promised a gain, this state lies 20 meV per Cu below parallel spins. Relaxing this order promised next to no gain, so its structure is the one to which the parallel start relaxed. The list leaves out further states, from −13.7 up.", "Band gap (revPBE+D3): 0.88 eV, direct. That is in the zone of the magnetic cell, which is twice as large as the crystal's primitive cell and folds its bands."]}, "run_times": {"this_calculation": ["The learned potential PET-OMat, first guess at the structure, which DFT may not use (36 atoms): 9 s on 4 vCPUs (Intel Xeon).", "Our DFT code, revPBE+D3 single point, 12 runs (36 atoms): from 37 s (24 k-points, light settings) to 2.5 min (24 k-points, spin-polarised) on 4 vCPUs (Intel Xeon), summing to 20 min.", "Our DFT code, revPBE+D3 single point, 13 runs (spin-polarised): from 18 s (72 atoms, 12 k-points, light settings) to 6.3 min (72 atoms, 48 k-points) on 16 vCPUs, summing to 14 min.", "Our DFT code, revPBE+D3 relaxation, 2 runs (36 atoms, spin-polarised): 69 s (24 k-points, 7 steps) and 3.6 min (48 k-points, 8 steps) on 16 vCPUs.", "Our DFT code, revPBE+D3 single point with band energies, 3 runs (72 atoms, 48 k-points, spin-polarised): from 3.4 min (bands at 10 k-points) to 5.3 min (bands at 47 k-points) on 16 vCPUs (AMD EPYC), summing to 12 min.", "s-dftd3, D3 dispersion energies at several volumes (36 atoms): 1 s on 4 vCPUs (AMD EPYC).", "Together these used 9.7 vCPU-hours."]}}